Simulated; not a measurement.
{"formula": "KRhH2F8", "space_group": "P-1", "property": "refractive index and optical absorption", "method": {"name": "r²SCAN+rVV10 by independent particles, moved to HSE06's gap, without excitons, local fields, phonons or spin–orbit coupling", "program": "dft", "known_error": "We have no test on magnets, and in our tests on 54 other crystals with direct gaps over 1.2 eV, it missed the refractive index measured below the gap by 3% on average."}, "notes": ["The onsets share the error of HSE06's gap. In our one test on a magnet of a 4d or 5d metal HSE06's gap was about 2 eV wider than the measured one, and in 44 magnetic insulators of 3d metals it missed by 0.7 eV on average.", "The remaining notes are on the crystal's structure and ground state.", "Without a U, the gap in r²SCAN+rVV10 of a compound with moments on an open d shell can be several times too narrow.", "r²SCAN+rVV10 can choose the wrong magnetic order, or give one to a crystal that really has none."], "caution": "Some of these results are doubtful; see the notes after them.", "values": {"refractive_index_at_long_wavelengths": 1.64, "electronic_permittivity": 2.69, "refractive_index_at_589_nm": 1.71, "refractive_index_at_589_nm_by_polarisation": {"at 48° from c": 1.63, "at 43° from c": 1.67, "at 32° from a": 1.81}, "birefringence_at_long_wavelengths": 0.134, "birefringence_at_589_nm": 0.174, "abbe_number": null, "onset_of_direct_absorption_at_1_per_μm_eV": 3.08, "onset_above_band_gap_eV": 0.94, "onset_of_direct_absorption_at_10_per_μm_eV": 3.14, "direct_absorption_at_589_nm_per_μm": 0, "efficiency_of_an_ideal_solar_cell_0.5_μm_thick_by_direct_absorption_percent": 4.9}, "structure": {"cell": {"a": 4.79, "b": 4.739, "c": 7.482, "alpha": 97.58, "beta": 90.32, "gamma": 110.29}, "sites": [["K", "1a", 0, 0, 0], ["Rh", "1b", 0, 0, 0.5], ["H", "2i", 0.43, 0.6629, 0.2001], ["F", "2i", 0.23, 0.7637, 0.4971], ["F", "2i", 0.2417, 0.2186, 0.331], ["F", "2i", 0.2388, 0.2616, 0.7011], ["F", "2i", 0.3059, 0.6491, 0.0976]], "relaxed_in": "r²SCAN+rVV10", "starting_structure": "a calculated one from the Alexandria database"}, "ground_state": {"method": "r²SCAN+rVV10", "program": "dft", "energy_above_hull_meV_per_atom": 37, "magnetic_order": "antiferromagnetic"}, "notes_on_the_results": {"notes": ["Every transition is moved up by 1.74 eV, which makes the least direct gap 2.14 eV, as in HSE06. That is also its band gap.", "The transition across r²SCAN+rVV10's least direct gap is forbidden or nearly so: its Kane energy 2|p|²/m is under 0.01 eV. No transition at that point up to 3.0 eV higher has a mean Kane energy of 1 eV.", "Direct absorption that is under 1 per μm, but can still matter in a thick piece, begins at the least direct gap of 2.14 eV.", "Some polarisation reaches 1 per μm at 2.61 eV, but from 3.62 to 4.14 eV none does, and only at 4.29 eV do they all. The first polarisation lies at 33° from b and the last at 9° from c, 78° apart. In between, the strongest absorption falls back to 0.00 per μm, at 3.75 eV.", "Up to 9 eV, the mean ε₂, smoothed by 0.1 eV, has 5 peaks, of which the lowest in energy and the most prominent are 0.78 at 3.2 eV, 4.0 at 4.5 eV, 0.59 at 6.1 eV and 3.1 at 7.9 eV.", "The mean index rises by 0.0653 from 656 to 486 nm, for an Abbe number of 10.8, which doesn't count, since the crystal absorbs at or near those wavelengths.", "Sunlight (AM1.5G) offers 11.8 mA/cm² above the band gap of 2.14 eV, of which a film 500 nm thick on a mirror, with no reflection at its front, absorbs 3.0. With only the radiative loss of a perfect absorber with that gap, a film's efficiency would be 4.9%. That is as uncertain as the absorption near the edge.", "The shift exceeds the gap that it corrects, so the strength of the absorption near the edge is uncertain. Where that absorption is strong, the index is uncertain too, even at long wavelengths. In a magnet one shift for all transitions is crude, and those within an ion's own shell, which colour many such crystals, are missing. Local fields would lower the index and the absorption most for light polarised perpendicular to its layers. In our tests on four layered semiconductors, that index less the one within the layers was 0.2 to 0.6 too high, so a large birefringence may be half the real one, and a small one many times too small or of the wrong sign.", "A weaker band lies below the main absorption, and the onset at 1 per μm may be either's.", "The remaining notes are on the crystal's structure and ground state.", "The ground state leaves out spin–orbit coupling, which is strong on Rh, and can change or remove the moments, and with them the order and any gap."]}, "run_times": {"this_property": ["HSE06 single point with band energies (24 atoms, 36 k-points, bands at 6 k-points, spin-polarised): 1.7 min on 16 vCPUs (Intel Xeon).", "r²SCAN+rVV10 single point with independent-particle optics (24 atoms, 147 k-points, 164 bands, k·p interpolation between the k-points, spin-polarised): 3.6 min on 16 vCPUs (Intel Xeon).", "r²SCAN+rVV10 single point with independent-particle optics (24 atoms, 147 k-points, 1 k-point for the optics, 38 empty bands, spin-polarised): 2.1 min on 16 vCPUs (Intel Xeon).", "Together these used 2.0 vCPU-hours."]}}